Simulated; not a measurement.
{"formula": "BaYAuS3", "space_group": "Cmcm", "property": "point defect", "of": {"defect": "S vacancy", "site": ["S", "8f", 0, 0.3651, 0.5483]}, "method": {"name": "DD-RSH-CAM supercell at one k-point, with the atoms held where r²SCAN left them after a search in PBEsol, and corrected for its size", "program": "VASP 6.6.1, with our DFT code for the band gap and the permittivities, and pydefect 0.10.1 for the correction", "known_error": "Seven anion vacancies' levels were 0.2 eV from measured ones on average."}, "notes": ["Only the nearest neighbours are listed, so longer bonds may be left out.", "The remaining notes are on the crystal's structure and ground state.", "The gap in r²SCAN is typically 20 to 30% too narrow, by our tests."], "caution": "Some of these results are doubtful; see the notes after them.", "structure": {"cell": {"a": 4.102, "b": 13.726, "c": 10.343}, "sites": [["Ba", "4c", 0, 0.2541, 0.25], ["Y", "4a", 0, 0, 0], ["Au", "4c", 0, 0.5402, 0.25], ["S", "4c", 0, 0.9249, 0.25], ["S", "8f", 0, 0.3651, 0.5483]], "relaxed_in": "r²SCAN", "starting_structure": "a calculated one from the Open Quantum Materials Database"}, "values": {"host_band_gap_eV": 2.84, "stable_charges": [2, 0], "further_charges_may_be_stable": true, "transition_levels": [{"charges": "+2/0", "above_valence_band_eV": 1.01, "below_conduction_band_eV": 1.82}]}, "ground_state": {"method": "r²SCAN", "program": "our DFT code", "energy_above_hull_meV_per_atom": 72, "magnetic_order": "none"}, "notes_on_the_results": {"notes": ["By its imaginary polar vibration the perfect crystal would distort at 0 K, and these numbers are for the undistorted form.", "Charges from +2 to 0 were calculated, in a supercell of 60 atoms whose images lie 10.3 Å apart. There, at one mean-value k-point, away from Γ, VASP relaxed seven defect structures with PBEsol, and then, with r²SCAN, the best at each charge that the defect held. A relaxation stops, often at its first step in the second functional, once it is predicted to gain under 4 meV more in the first or 8 meV in the second, and that gain is counted. One that runs out of steps may have up to 50 meV left. The size correction (after Kumagai and Oba) uses a static permittivity taken as 14 to 28 by axis. In our DFT code's perturbation theory with r²SCAN a polar vibration is imaginary, at 24i cm⁻¹, so the crystal has no static permittivity of its own, and that vibration is taken as real and very soft. Of two sites it is on the one that is lowest at a charge of +2, by 0.11 eV in PBEsol. Its other charges were started only there, and on another site its levels may differ.", "VASP then ran DD-RSH-CAM on three of the defect's structures and on the perfect cell, with the atoms held. Those are the states that were stable in r²SCAN or might become so, and the hybrid hasn't tested any other charge. The valence-band top is the perfect cell's highest level, moved by r²SCAN's step from its k-point to the true top, and the gap of 2.8 eV is DD-RSH-CAM's by our DFT code. These values leave out spin–orbit coupling, which narrows the ground state's gap by 0.02 eV. DD-RSH-CAM's share of exact exchange falls from 100% at short range to 16% at long range, which is the inverse of the crystal's electronic permittivity, and is half way between at 0.4 Å. Where a band edge is made of d levels whose shell isn't full, DD-RSH-CAM's gap can be far too wide: by 1 to 3 eV in the monoxides from MnO to NiO (Liu et al., 2020, J. Phys.: Condens. Matter 32, 015502). In our tests it is 0.7 eV too wide in TiO₂, whose shell is empty, and in LiCoO₂, whose cobalt has no moment, it is 6.5 eV where HSE06 gives 4.2.", "As the Fermi level rises through the gap, the defect's charge goes from +2 to 0. (+2/0) lies 1.01 eV above the valence-band top and 1.82 eV below the conduction-band bottom. It takes more than one electron at once (negative U), and there the charge +1 lies 0.12 eV higher. No negative state was found to be stable in the gap.", "Counting from the valence-band top, the study from r²SCAN's energies, in HSE06's gap of 2.5 eV, has (+2/0) at 0.60 eV. That puts (+2/0) 1.89 eV below HSE06's conduction-band bottom.", "At a charge of +2, its nearest Au (at first 2.46 Å away) moves about 0.4 Å outwards, and its 2 nearest Y (at first 2.81 Å away) move about 0.3 Å outwards. At a charge of 0, one Au atom nearby moves 1.0 Å towards the site, and then has 3 S at 2.88 to 3.00 Å, 2 Y at 2.93 Å and 2 Ba at 3.34 Å.", "No run was made at a negative charge, since the search stops where PBEsol shows no level of the defect's own for more electrons, so such a state isn't ruled out."]}, "run_times": {"this_property": ["Our DFT code, r²SCAN DFPT permittivity and Born charges with their ground state (12 atoms, 81 k-points, further k-points of its own for the field's response): 73 s on 16 vCPUs (AMD EPYC).", "Our DFT code, RPA@r²SCAN dielectric matrix at one q-point with its ground state (12 atoms, 3 k-points, 1,215 empty bands, 150 eV screening cutoff): 37 s on 16 vCPUs (Intel Xeon).", "Our DFT code, DD-RSH-CAM single point (12 atoms, 48 k-points): 60 s on 16 vCPUs (AMD EPYC).", "Our DFT code, DD-RSH-CAM's screened stand-in single point with band energies (12 atoms, 48 k-points, bands at 1 k-point): 1.7 min on 16 vCPUs (Intel Xeon).", "Our DFT code, r²SCAN single point (12 atoms, 48 k-points): 8 s on 4 vCPUs (AMD EPYC).", "Our DFT code, HSE06 single point with band energies (12 atoms, 48 k-points, bands at 1 k-point): 95 s on 16 vCPUs (AMD EPYC).", "Our DFT code, r²SCAN single point with band energies (12 atoms, 96 k-points, bands at 4 k-points): 12 s on 4 vCPUs (AMD EPYC).", "Our DFT code, r²SCAN DFPT Γ-point phonons, permittivity and Born charges with their ground state (12 atoms, 81 k-points, further k-points of its own for the field's response): 53 s on 16 vCPUs (AMD EPYC).", "Our DFT code, r²SCAN DFPT Γ-point phonons with their ground state (12 atoms, 288 k-points): 2.0 min on 16 vCPUs (AMD EPYC).", "pydefect, finite-size charge corrections, 9 runs: 1 to 3 s each on 4 vCPUs, summing to 16 s.", "Its runs, timed or not, include those on the perfect crystal, and the semilocal search for the defect's structures."]}}